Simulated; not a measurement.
{"formula": "Sc2O3", "space_group": "Pnma", "property": "shifts of the vibrations at Γ with pressure", "method": {"name": "harmonic modes at Γ, from force constants by perturbation theory in r²SCAN, in cells with 2% less and more volume, with the shape and atoms relaxed", "program": "The DFT code, with our own scripts for the modes and their slopes", "known_error": "In our tests on 14 insulators without moments, half of 62 measured slopes, all under 10 cm⁻¹ per GPa, were met within 0.4, and nine in ten within 1.1."}, "notes": ["A Grüneisen parameter is −d ln ν/d ln V, and a slope is that times the frequency over the bulk modulus, both at zero pressure and 0 K.", "In our tests, two codes' Grüneisen parameters differed by up to 0.15 for lines above 170 cm⁻¹, and mostly by up to 0.4 for those from 90 to 150, and none under 90 was compared. For a line near 90 cm⁻¹ that pressure softens fast, they were −5.9 and −4.4.", "Polar modes are taken at their transverse frequencies.", "The remaining notes are on the crystal's structure and ground state.", "The gap in r²SCAN is typically 20 to 30% too narrow, by our tests."], "caution": "The crystal's structure or ground state is in some doubt; see the notes after the results.", "values": {"highest_mode_slope_cm-1_per_GPa": 3.9, "highest_mode_gruneisen_parameter": 1.0, "least_gruneisen_parameter_of_modes_from_50_cm-1": 0.38, "modes": [{"frequency_cm-1": 94, "symmetry": "Au", "allowed_in": "neither Raman nor infrared", "gruneisen_parameter": 8.3, "slope_cm-1_per_GPa": 4.4, "kinetic_energy_and_motion": "Sc 71%, O 29%"}, {"frequency_cm-1": 97, "symmetry": "Ag", "allowed_in": "Raman", "gruneisen_parameter": 2.2, "slope_cm-1_per_GPa": 1.2, "kinetic_energy_and_motion": "Sc 83%, O 17%"}, {"frequency_cm-1": 101, "symmetry": "B1g", "allowed_in": "Raman", "gruneisen_parameter": 3.8, "slope_cm-1_per_GPa": 2.2, "kinetic_energy_and_motion": "Sc 80%, O 20%"}, {"frequency_cm-1": 112, "symmetry": "B3g", "allowed_in": "Raman", "gruneisen_parameter": 9.2, "slope_cm-1_per_GPa": 5.9, "kinetic_energy_and_motion": "Sc 89%"}, {"frequency_cm-1": 127, "symmetry": "B3u", "allowed_in": "infrared", "gruneisen_parameter": 8.2, "slope_cm-1_per_GPa": 6.0, "kinetic_energy_and_motion": "Sc 65%, O 35%"}, {"frequency_cm-1": 130, "symmetry": "Au", "allowed_in": "neither Raman nor infrared", "gruneisen_parameter": 4.5, "slope_cm-1_per_GPa": 3.3, "kinetic_energy_and_motion": "Sc 79%, O 21%"}, {"frequency_cm-1": 137, "symmetry": "B1u", "allowed_in": "infrared", "gruneisen_parameter": 2.2, "slope_cm-1_per_GPa": 1.7, "kinetic_energy_and_motion": "Sc 59%, O 41%"}, {"frequency_cm-1": 164, "symmetry": "B2u", "allowed_in": "infrared", "gruneisen_parameter": 3.4, "slope_cm-1_per_GPa": 3.2, "kinetic_energy_and_motion": "Sc 82%, O 18%"}, {"frequency_cm-1": 165, "symmetry": "B2g", "allowed_in": "Raman", "gruneisen_parameter": 6.6, "slope_cm-1_per_GPa": 6.2, "kinetic_energy_and_motion": "Sc 64%, O 36%"}, {"frequency_cm-1": 171, "symmetry": "B1u", "allowed_in": "infrared", "gruneisen_parameter": 6.38, "slope_cm-1_per_GPa": 6.2, "kinetic_energy_and_motion": "O 62%, Sc 38%"}, {"frequency_cm-1": 179, "symmetry": "Ag", "allowed_in": "Raman", "gruneisen_parameter": 3.37, "slope_cm-1_per_GPa": 3.4, "kinetic_energy_and_motion": "Sc 72%, O 28%"}, {"frequency_cm-1": 218, "symmetry": "B2g", "allowed_in": "Raman", "gruneisen_parameter": 1.79, "slope_cm-1_per_GPa": 2.2, "kinetic_energy_and_motion": "Sc 66%, O 34%"}, {"frequency_cm-1": 221, "symmetry": "B3u", "allowed_in": "infrared", "gruneisen_parameter": 1.29, "slope_cm-1_per_GPa": 1.6, "kinetic_energy_and_motion": "Sc 78%, O 22%"}, {"frequency_cm-1": 222, "symmetry": "B3g", "allowed_in": "Raman", "gruneisen_parameter": 1.47, "slope_cm-1_per_GPa": 1.9, "kinetic_energy_and_motion": "Sc 89%"}, {"frequency_cm-1": 226, "symmetry": "Ag", "allowed_in": "Raman", "gruneisen_parameter": 3.77, "slope_cm-1_per_GPa": 4.9, "kinetic_energy_and_motion": "Sc 81%, O 19%"}, {"frequency_cm-1": 228, "symmetry": "B1g", "allowed_in": "Raman", "gruneisen_parameter": 1.54, "slope_cm-1_per_GPa": 2.0, "kinetic_energy_and_motion": "Sc 92%"}, {"frequency_cm-1": 275, "symmetry": "B3u", "allowed_in": "infrared", "gruneisen_parameter": 2.64, "slope_cm-1_per_GPa": 4.2, "kinetic_energy_and_motion": "Sc 63%, O 37%"}, {"frequency_cm-1": 289, "symmetry": "B1u", "allowed_in": "infrared", "gruneisen_parameter": 2.81, "slope_cm-1_per_GPa": 4.6, "kinetic_energy_and_motion": "Sc 59%, O 41%; stretches Sc–O"}, {"frequency_cm-1": 305, "symmetry": "Au", "allowed_in": "neither Raman nor infrared", "gruneisen_parameter": 3.84, "slope_cm-1_per_GPa": 6.7, "kinetic_energy_and_motion": "O 70%, Sc 30%; stretches Sc–O"}, {"frequency_cm-1": 314, "symmetry": "Ag", "allowed_in": "Raman", "gruneisen_parameter": 0.97, "slope_cm-1_per_GPa": 1.7, "kinetic_energy_and_motion": "O 73%, Sc 27%"}, {"frequency_cm-1": 314, "symmetry": "B2u", "allowed_in": "infrared", "gruneisen_parameter": 2.74, "slope_cm-1_per_GPa": 4.9, "kinetic_energy_and_motion": "O 85%; stretches Sc–O"}, {"frequency_cm-1": 316, "symmetry": "B2g", "allowed_in": "Raman", "gruneisen_parameter": 2.17, "slope_cm-1_per_GPa": 3.9, "kinetic_energy_and_motion": "O 56%, Sc 44%"}, {"frequency_cm-1": 334, "symmetry": "B3u", "allowed_in": "infrared", "gruneisen_parameter": 1.17, "slope_cm-1_per_GPa": 2.2, "kinetic_energy_and_motion": "O 51%, Sc 49%; stretches Sc–O"}, {"frequency_cm-1": 338, "symmetry": "B1g", "allowed_in": "Raman", "gruneisen_parameter": 2.32, "slope_cm-1_per_GPa": 4.5, "kinetic_energy_and_motion": "O 79%, Sc 21%; stretches Sc–O"}, {"frequency_cm-1": 339, "symmetry": "B2g", "allowed_in": "Raman", "gruneisen_parameter": 1.23, "slope_cm-1_per_GPa": 2.4, "kinetic_energy_and_motion": "Sc 91%"}, {"frequency_cm-1": 345, "symmetry": "B3g", "allowed_in": "Raman", "gruneisen_parameter": 3.19, "slope_cm-1_per_GPa": 6.3, "kinetic_energy_and_motion": "O 88%; stretches Sc–O"}, {"frequency_cm-1": 347, "symmetry": "B2u", "allowed_in": "infrared", "gruneisen_parameter": 2.62, "slope_cm-1_per_GPa": 5.2, "kinetic_energy_and_motion": "O 69%, Sc 31%; stretches Sc–O"}, {"frequency_cm-1": 347, "symmetry": "B1u", "allowed_in": "infrared", "gruneisen_parameter": 0.76, "slope_cm-1_per_GPa": 1.5, "kinetic_energy_and_motion": "O 81%, Sc 19%; stretches Sc–O"}, {"frequency_cm-1": 357, "symmetry": "Ag", "allowed_in": "Raman", "gruneisen_parameter": 2.85, "slope_cm-1_per_GPa": 5.8, "kinetic_energy_and_motion": "O 79%, Sc 21%; stretches Sc–O"}, {"frequency_cm-1": 362, "symmetry": "B3u", "allowed_in": "infrared", "gruneisen_parameter": 1.09, "slope_cm-1_per_GPa": 2.3, "kinetic_energy_and_motion": "O 79%, Sc 21%"}, {"frequency_cm-1": 375, "symmetry": "B3u", "allowed_in": "infrared", "gruneisen_parameter": 1.39, "slope_cm-1_per_GPa": 3.0, "kinetic_energy_and_motion": "O 75%, Sc 25%"}, {"frequency_cm-1": 379, "symmetry": "Au", "allowed_in": "neither Raman nor infrared", "gruneisen_parameter": 2.07, "slope_cm-1_per_GPa": 4.5, "kinetic_energy_and_motion": "O 89%; stretches Sc–O"}, {"frequency_cm-1": 382, "symmetry": "B2g", "allowed_in": "Raman", "gruneisen_parameter": 1.33, "slope_cm-1_per_GPa": 2.9, "kinetic_energy_and_motion": "Sc 67%, O 33%"}, {"frequency_cm-1": 387, "symmetry": "B1g", "allowed_in": "Raman", "gruneisen_parameter": 2.72, "slope_cm-1_per_GPa": 6.0, "kinetic_energy_and_motion": "O 99%; stretches Sc–O"}, {"frequency_cm-1": 387, "symmetry": "B1u", "allowed_in": "infrared", "gruneisen_parameter": 2.36, "slope_cm-1_per_GPa": 5.2, "kinetic_energy_and_motion": "O 58%, Sc 42%; stretches Sc–O"}, {"frequency_cm-1": 401, "symmetry": "B3g", "allowed_in": "Raman", "gruneisen_parameter": 2.13, "slope_cm-1_per_GPa": 4.9, "kinetic_energy_and_motion": "O 99%; stretches Sc–O"}, {"frequency_cm-1": 412, "symmetry": "B1u", "allowed_in": "infrared", "gruneisen_parameter": 1.58, "slope_cm-1_per_GPa": 3.7, "kinetic_energy_and_motion": "Sc 90%"}, {"frequency_cm-1": 415, "symmetry": "B2g", "allowed_in": "Raman", "gruneisen_parameter": 1.12, "slope_cm-1_per_GPa": 2.7, "kinetic_energy_and_motion": "O 93%; stretches Sc–O"}, {"frequency_cm-1": 421, "symmetry": "Ag", "allowed_in": "Raman", "gruneisen_parameter": 1.29, "slope_cm-1_per_GPa": 3.1, "kinetic_energy_and_motion": "Sc 66%, O 34%"}, {"frequency_cm-1": 426, "symmetry": "Ag", "allowed_in": "Raman", "gruneisen_parameter": 0.96, "slope_cm-1_per_GPa": 2.3, "kinetic_energy_and_motion": "O 73%, Sc 27%"}, {"frequency_cm-1": 460, "symmetry": "B3u", "allowed_in": "infrared", "gruneisen_parameter": 1.7, "slope_cm-1_per_GPa": 4.5, "kinetic_energy_and_motion": "O 97%; stretches Sc–O"}, {"frequency_cm-1": 461, "symmetry": "Au", "allowed_in": "neither Raman nor infrared", "gruneisen_parameter": 0.61, "slope_cm-1_per_GPa": 1.6, "kinetic_energy_and_motion": "O 90%"}, {"frequency_cm-1": 469, "symmetry": "B3g", "allowed_in": "Raman", "gruneisen_parameter": 0.54, "slope_cm-1_per_GPa": 1.4, "kinetic_energy_and_motion": "O 92%"}, {"frequency_cm-1": 469, "symmetry": "B2u", "allowed_in": "infrared", "gruneisen_parameter": 0.77, "slope_cm-1_per_GPa": 2.1, "kinetic_energy_and_motion": "O 92%"}, {"frequency_cm-1": 476, "symmetry": "B1g", "allowed_in": "Raman", "gruneisen_parameter": 0.68, "slope_cm-1_per_GPa": 1.8, "kinetic_energy_and_motion": "O 93%"}, {"frequency_cm-1": 477, "symmetry": "Ag", "allowed_in": "Raman", "gruneisen_parameter": 0.98, "slope_cm-1_per_GPa": 2.7, "kinetic_energy_and_motion": "O 87%"}, {"frequency_cm-1": 505, "symmetry": "B2g", "allowed_in": "Raman", "gruneisen_parameter": 1.09, "slope_cm-1_per_GPa": 3.1, "kinetic_energy_and_motion": "O 98%"}, {"frequency_cm-1": 525, "symmetry": "B1u", "allowed_in": "infrared", "gruneisen_parameter": 1.11, "slope_cm-1_per_GPa": 3.3, "kinetic_energy_and_motion": "O 86%"}, {"frequency_cm-1": 543, "symmetry": "B2g", "allowed_in": "Raman", "gruneisen_parameter": 0.93, "slope_cm-1_per_GPa": 2.9, "kinetic_energy_and_motion": "O 69%, Sc 31%"}, {"frequency_cm-1": 569, "symmetry": "Ag", "allowed_in": "Raman", "gruneisen_parameter": 1.32, "slope_cm-1_per_GPa": 4.3, "kinetic_energy_and_motion": "O 97%; stretches Sc–O"}, {"frequency_cm-1": 604, "symmetry": "B1u", "allowed_in": "infrared", "gruneisen_parameter": 0.38, "slope_cm-1_per_GPa": 1.3, "kinetic_energy_and_motion": "O 93%; stretches Sc–O"}, {"frequency_cm-1": 621, "symmetry": "Ag", "allowed_in": "Raman", "gruneisen_parameter": 0.56, "slope_cm-1_per_GPa": 2.0, "kinetic_energy_and_motion": "O 93%; stretches Sc–O"}, {"frequency_cm-1": 631, "symmetry": "B2g", "allowed_in": "Raman", "gruneisen_parameter": 0.64, "slope_cm-1_per_GPa": 2.3, "kinetic_energy_and_motion": "O 88%; stretches Sc–O"}, {"frequency_cm-1": 648, "symmetry": "B3u", "allowed_in": "infrared", "gruneisen_parameter": 0.83, "slope_cm-1_per_GPa": 3.1, "kinetic_energy_and_motion": "O 98%; stretches Sc–O"}, {"frequency_cm-1": 665, "symmetry": "B3u", "allowed_in": "infrared", "gruneisen_parameter": 0.99, "slope_cm-1_per_GPa": 3.8, "kinetic_energy_and_motion": "O 70%, Sc 30%; stretches Sc–O"}, {"frequency_cm-1": 679, "symmetry": "B1u", "allowed_in": "infrared", "gruneisen_parameter": 1.11, "slope_cm-1_per_GPa": 4.3, "kinetic_energy_and_motion": "O 93%; stretches Sc–O"}, {"frequency_cm-1": 681, "symmetry": "B2g", "allowed_in": "Raman", "gruneisen_parameter": 1.0, "slope_cm-1_per_GPa": 3.9, "kinetic_energy_and_motion": "O 84%, Sc 16%; stretches Sc–O"}], "bulk_modulus_GPa": 175, "percent_change_of_axes_for_1_percent_of_volume": {"a": 0.17, "b": 0.23, "c": 0.6}}, "measured": ["Measured on Sc2O3 (Ia-3): bulk modulus 189 GPa (powder, equation of state).", "Measured on Sc2O3 (Ia-3): bulk modulus 154 GPa."], "structure": {"cell": {"a": 5.613, "b": 3.049, "c": 12.067}, "sites": [["Sc", "4c", 0.1781, 0.25, 0.1984], ["Sc", "4c", 0.2605, 0.25, 0.951], ["O", "4c", 0.026, 0.25, 0.3948], ["O", "4c", 0.1353, 0.25, 0.7797], ["O", "4c", 0.3647, 0.25, 0.5646]], "relaxed_in": "r²SCAN", "starting_structure": "a calculated one from the Materials Cloud three-dimensional crystals database, as copied in the data set Massive Atomic Diversity"}, "ground_state": {"method": "r²SCAN", "program": "dft", "energy_above_hull_meV_per_atom": 151, "magnetic_order": "none"}, "notes_on_the_results": {"notes": ["A separate calculation of its harmonic spectrum, by frozen waves, found no imaginary mode at its own wavevectors.", "The remaining notes are on the crystal's structure and ground state.", "The crystal lies 151 meV per atom above another structure of this formula, a measured one (COD 4501808) in space group Ia-3."]}, "run_times": {"this_property": ["r²SCAN relaxation in a fixed cell, 6 runs (20 atoms, 180 k-points): from 11 s (2 steps) to 19 s (5 steps) on 16 vCPUs (AMD EPYC), summing to 95 s.", "r²SCAN DFPT Γ-point phonons with their ground state, 3 runs (20 atoms, 80 k-points): 34 to 38 s each on 16 vCPUs (AMD EPYC), summing to 1.8 min.", "Together these used 55 vCPU-minutes."]}}